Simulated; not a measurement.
{"formula": "MgAl2O4", "space_group": "Fd-3m", "property": "the gap's shift by zero-point motion and by warming, and its slope", "method": {"name": "the gap with temperature, starting from the crystal as relaxed in r²SCAN", "program": "VASP 6.6.1; our DFT code; the learned potential PET-OMAD; the learned potential PET-MAD", "settings": {"functional": "r2SCAN"}, "run_in": "r²SCAN", "by_quantity": ["band gap: r²SCAN's gap plus its shift to 300 K, by r²SCAN's harmonic phonons, and in part a learned potential's expansion of a structure that it relaxed and DFT didn't", "slope of the gap with temperature, zero-point shift of the gap: r²SCAN's harmonic phonons, and in part a learned potential's expansion of a structure that it relaxed and DFT didn't"], "in_general": "Second-order perturbation theory (Allen, Heine and Cardona, non-adiabatic) shifts the ground state's band edges by PBEsol's or r²SCAN's harmonic phonons, corrected for long polar waves. Thermal expansion comes from a learned potential, which relaxes the crystal itself, and its effect from the ground state's method. Anharmonicity, spin–orbit coupling and excitons are omitted. PBE's zero-point shifts mostly lie within 25% of measured ones (Miglio and others, 2020), and slopes are usually too gentle. A run that names no functional takes r²SCAN where the tool allows that for the crystal, and otherwise PBEsol. In our tests on 15 crystals, r²SCAN's zero-point shifts were 40% over measured ones at the median. PBEsol's shifts are ABINIT's or Quantum ESPRESSO 7.5's, with our own pseudopotentials. r²SCAN's are VASP's, from displaced supercells. Our scripts join the sums and work out α, the expansion, supercells' force constants and, outside ABINIT, the longest waves."}, "caution": "Some of these results are doubtful; see the notes after them.", "structure": {"origin_choice": 2, "cell": {"a": 8.084}, "sites": [["Mg", "8a", 0.125, 0.125, 0.125], ["Al", "16d", 0.5, 0.5, 0.5], ["O", "32e", 0.2636, 0.2636, 0.2636]], "relaxed_in": "r²SCAN", "starting_structure": "a measured one from the Crystallography Open Database"}, "values": {"zero-point_shift_of_the_gap_with_r²SCAN's_phonons_in_meV": -801, "shift_of_the_gap_at_300_K_from_the_static_crystal's_with_r²SCAN's_phonons_in_meV": -893, "change_of_the_gap_with_temperature_near_300_K_with_r²SCAN's_phonons_in_meV/K": -0.71, "change_of_the_gap_with_temperature_near_300_K_at_a_fixed_lattice_with_r²SCAN's_phonons_in_meV/K": -0.529, "zero-point_shift_of_the_gap_at_a_fixed_lattice_with_r²SCAN's_phonons_in_meV": -702, "shift_of_the_gap_at_300_K_at_a_fixed_lattice_with_r²SCAN's_phonons_in_meV": -772, "band_gap_at_300_K_with_r²SCAN's_phonons_in_eV": 5.3, "Fröhlich_coupling_α_of_the_more_strongly_coupled_carrier_with_r²SCAN's_phonons": 7.2}, "notes_on_the_results": {"notes": ["The gap with temperature, by the non-adiabatic theory of Allen, Heine and Cardona in VASP, with r²SCAN's electrons and harmonic phonons in the ground state's own cell. Between the ground state's band edges this calculation has a gap of 6.21 eV.", "At a fixed lattice, zero-point motion moves the valence edge (at a point near k = (0.24, 0.24, 0.05)) by +461 meV and the conduction edge (at Γ) by −241, and so the gap by −702. At 300 K these are +501, −270 and −772 meV.", "For comparison, the long-range field of polar phonons alone would bind a hole by 725 meV (α = 7.2, with ⟨√m⟩² = 8.1 electron masses), and an electron by 161 meV (α = 1.6, with ⟨√m⟩² = 0.4 electron masses). That is Fröhlich's αħω, with ε∞ = 2.9, ε₀ = 7.8 and a mean polar phonon of 101 meV. The Born charges and ε∞ are by perturbation theory in our DFT code, with r²SCAN.", "The phonons' mean energy is 59 meV. The atoms' root mean square displacements along one axis at 0 and 300 K are, in pm: O 4.9 and 6.2; Mg 4.6 and 6.2; Al 4.2 and 5.7.", "The thermal expansion is by the quasi-harmonic approximation to first order, in the learned potential PET-OMAD, on a structure that the potential relaxed and DFT didn't. Put on the ground state's own cell, it changes the volume by +0.99% at 0 K and +1.23% at 300 K. In r²SCAN that moves the gap by −99 and −121 meV, with a slope of −0.181 meV/K near 300 K. A second learned potential, PET-MAD, gives its own expansion, likewise of a structure that it relaxed, by which the gap in r²SCAN moves by −103 and −127 meV, with a slope of −0.187 meV/K. Such potentials' expansions are typically 10 to 20% off measurement.", "In all, the gap lies −801 meV from the static crystal's at 0 K, and −893 meV at 300 K. Near 300 K it changes by −0.710 meV/K: −0.529 by vibrations and −0.181 by expansion. With r²SCAN's static gap of 6.20 eV, that leaves 5.30 eV at 300 K.", "The phonons were calculated in one supercell, of 112 atoms and with one wave vector for its electrons, and interpolated to a mesh of 16×16×16, with a correction for longer polar waves. Halving that mesh moves the shifts at 0 and 300 K by 10 and 11 meV, and the slope by 0.02 meV/K. A hole couples so strongly that it may well trap itself, which this theory leaves out. The sum's broadening, of 20 meV, makes the polar phonons' part of the slope a tenth or two too steep."], "on_the_method": {"caveats": ["A hole couples so strongly that it may well trap itself, which this theory leaves out.", "A second learned potential, PET-MAD, gives its own expansion, likewise of a structure that it relaxed, by which the gap in r²SCAN moves by −103 and −127 meV, with a slope of −0.187 meV/K. Such potentials' expansions are typically 10 to 20% off measurement."]}}, "run_times": {"this_calculation": ["Our DFT code, r²SCAN single point, 8 runs (14 atoms): from 2 s (4×4×4 k-mesh) to 4 s (7×7×7 k-mesh) on 4 vCPUs (Intel Xeon), summing to 26 s.", "Our DFT code, r²SCAN DFPT permittivity and Born charges with their ground state (14 atoms, 4×4×4 k-mesh, 4×4×4 k-mesh for the field's response in a reduced basis): 45 s on 4 vCPUs (Intel Xeon).", "The learned potential PET-OMAD, relaxation, and quasi-harmonic phonons in supercells (14-atom unit cell): 62 s on 4 vCPUs (AMD EPYC).", "Our DFT code, r²SCAN single point with band energies, 8 runs (14 atoms, 4×4×4 k-mesh): from 2 s (bands at 1 k-point) to 5 s (bands at 24 k-points) on 4 vCPUs (Intel Xeon), summing to 28 s.", "The learned potential PET-MAD, relaxation, and quasi-harmonic phonons in supercells (14-atom unit cell): 66 s on 4 vCPUs (AMD EPYC)."]}}